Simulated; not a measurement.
{"formula": "C16H16O5S", "space_group": "P-1", "property": "Bader charges", "method": {"name": "r²SCAN+rVV10, with Bader's analysis of the density", "program": "our DFT code", "known_error": "In our tests on over 100 crystals, our DFT code's and VASP's mean charges of an element differed by 0.01 e in the median, and by about 0.3 e at most, in perchlorates, where our DFT code's match a calculation with all the electrons."}, "notes": ["Sites are numbered by element in the order of the structure's list, and are given only where an element's atoms differ by 0.05 e or more.", "A Bader charge is not an oxidation state: in a salt it's usually smaller, and in an alloy it also counts how the atoms share the space.", "Our own script averages the atoms' charges, and gives any maximum of the density on a bond between two like atoms of a non-metal or metalloid to those atoms.", "The remaining notes are on the crystal's structure and ground state.", "In a crystal of molecules, the gap in r²SCAN+rVV10 was typically 35 to 45% narrower than by G₀W₀ in our tests."], "values": {"mean_charges_e": {"C": 0.12, "H": 0.07, "O": -1.27, "S": 3.26}, "charges_of_unlike_sites_e": {"C1": -0.04, "C2": -0.02, "C3": -0.01, "C4": 0.99, "C5": -0.02, "C6": 0.0, "C7": -0.02, "C8": -0.04, "C9": -0.02, "C10": 0.52, "C11": -0.02, "C12": -0.03, "C13": -0.02, "C14": 0.42, "C15": -0.22, "C16": 0.48, "H1": 0.02, "H2": 0.08, "H3": 0.03, "H4": 0.05, "H5": 0.08, "H6": 0.07, "H7": 0.08, "H8": 0.07, "H9": 0.08, "H10": 0.1, "H11": 0.1, "H12": 0.08, "H13": 0.07, "H14": 0.09, "H15": 0.06, "H16": 0.07, "O1": -1.19, "O2": -1.38, "O3": -1.38, "O4": -1.17, "O5": -1.23}, "mean_basin_volumes_Å3": {"C": 10.0, "H": 6.4, "O": 16.3, "S": 5.5}}, "structure": {"cell": {"a": 8.413, "b": 9.443, "c": 9.797, "alpha": 75.25, "beta": 84.42, "gamma": 70.13}, "sites": [["C", "2i", 0.0126, 0.0578, 0.2875], ["C", "2i", 0.0385, 0.0155, 0.797], ["C", "2i", 0.0293, 0.5796, 0.1916], ["C", "2i", 0.046, 0.7752, 0.5426], ["C", "2i", 0.1036, 0.8525, 0.6301], ["C", "2i", 0.1597, 0.503, 0.0946], ["C", "2i", 0.2089, 1.0005, 0.7985], ["C", "2i", 0.2156, 0.3415, 0.1167], ["C", "2i", 0.2288, 0.5889, 0.9824], ["C", "2i", 0.2756, 0.8398, 0.6318], ["C", "2i", 0.3275, 0.9141, 0.7166], ["C", "2i", 0.3356, 0.2666, 0.0288], ["C", "2i", 0.3502, 0.5158, 0.8937], ["C", "2i", 0.364, 0.3372, 0.5735], ["C", "2i", 0.4017, 0.3555, 0.917], ["C", "2i", 0.4426, 0.2631, 0.4539], ["H", "2i", -0.0347, 0.701, 0.1424], ["H", "2i", 0.0538, 0.9164, 0.1398], ["H", "2i", 0.0648, 0.4791, 0.7786], ["H", "2i", 0.0878, 0.5752, 0.2883], ["H", "2i", 0.1451, 0.0449, 0.2928], ["H", "2i", 0.1412, 0.7183, 0.4706], ["H", "2i", 0.1639, 0.2746, 0.2051], ["H", "2i", 0.1883, 0.7142, 0.9641], ["H", "2i", 0.2519, 0.0557, 0.865], ["H", "2i", 0.2286, 0.3563, 0.5776], ["H", "2i", 0.3772, 0.1414, 0.0466], ["H", "2i", 0.4068, 0.5815, 0.8085], ["H", "2i", 0.3802, 0.3348, 0.3548], ["H", "2i", 0.3899, 0.4449, 0.5645], ["H", "2i", 0.4283, 0.1488, 0.474], ["H", "2i", 0.459, 0.9038, 0.721], ["O", "2i", 0.0983, 0.2287, 0.453], ["O", "2i", 0.3536, 0.888, 0.1215], ["O", "2i", 0.3711, 0.632, 0.2823], ["O", "2i", 0.3827, 0.7495, 0.5522], ["O", "2i", 0.4342, 0.2263, 0.7038], ["S", "2i", 0.4522, 0.7371, 0.1983]], "relaxed_in": "r²SCAN+rVV10", "starting_structure": "a measured one from the Crystallography Open Database"}, "ground_state": {"method": "r²SCAN+rVV10", "program": "our DFT code", "energy_above_hull_meV_per_atom": 226, "magnetic_order": "none"}, "run_times": {"this_property": ["Our DFT code, r²SCAN+rVV10 single point with Bader charges (76 atoms, 64 k-points): 62 s on 16 vCPUs (AMD EPYC)."]}}